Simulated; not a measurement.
{"formula": "TlInNpCl6", "space_group": "P4_2nm", "property": "magnetic ground state among collinear orders", "method": {"name": "r²SCAN+rVV10", "program": "dft", "known_error": "On compounds of Ce, Yb and the actinides in our tests, it told rightly whether a magnet has a net moment or is an antiferromagnet in 29 of 41, and gave moments to 30 of 43 that have no magnetic order."}, "notes": ["The moments are spins alone, and a site's is that within a sphere whose radius is about 0.4 of its atom's shortest bond.", "The values with spin–orbit coupling rest on a further run, with no atom moved and the spins started along c. All the others leave it out. A small change in an actinide's spin doesn't show that the coupling matters little.", "A partly filled 5f shell has several states in r²SCAN, and a calculation can end in one that is up to 0.1 eV per atom above the lowest, with another gap and another ranking of the magnetic orders.", "The moments on neptunium are the spins alone, without the orbital moment, which opposes the spin and is usually as large or larger. The real moments on neptunium, and their order, may be quite different, or they may vanish.", "r²SCAN puts the filled 5f levels of neptunium too high and the empty ones too low, so the real gap may be much wider than r²SCAN's, as it was by 1.5 to 2 eV in our tests of three dioxides."], "caution": "Some of these results are doubtful; see the notes after them.", "structure": {"cell": {"a": 6.869, "c": 13.412}, "sites": [["Tl", "2a", 0, 0, 0], ["In", "2a", 0, 0, 0.3314], ["Np", "2a", 0, 0, 0.6654], ["Cl", "4c", 0.1811, 0.1811, 0.5208], ["Cl", "4c", 0.1862, 0.1862, 0.8064], ["Cl", "4c", 0.2314, 0.2314, 0.1674]], "relaxed_in": "r²SCAN+rVV10", "starting_structure": "a calculated one from the Alexandria database"}, "values": {"magnetic_order": "antiferromagnetic", "kind_of_order_is_decided_in_this_method": false, "net_moment_μB_per_formula_unit": 0.0, "site_moments_μB": {"Np": [2.88, -2.88]}, "with_spin_orbit": {"sizes_of_spin_moments_μB": {"Np": 2.73}}, "without_it_on_the_same_k_points": {"sizes_of_spin_moments_μB": {"Np": 2.88}}, "list_of_orders": [{"order": "the ground state's order (spins opposed in all of the Np–Np pairs at 6.87 Å and none at 8.28 Å)", "energy_meV_per_magnetic_atom": -0.4}, {"order": "spins opposed in all of the Np–Np pairs at 6.87 Å and all at 8.28 Å", "energy_meV_per_magnetic_atom": -0.4}, {"order": "spins opposed in all of the Np–Np pairs at 6.87 Å and half at 8.28 Å", "energy_meV_per_magnetic_atom": -0.4}, {"order": "spins opposed in half of the Np–Np pairs at 6.87 Å and half at 8.28 Å", "energy_meV_per_magnetic_atom": -0.4}, {"order": "parallel spins", "energy_meV_per_magnetic_atom": 0}]}, "ground_state": {"method": "r²SCAN+rVV10", "program": "dft", "energy_above_hull_meV_per_atom": 151}, "notes_on_the_results": {"notes": ["By their coarse meshes of k-points, the list's energies can be several meV off.", "The lowest orders that were compared lie within 1 meV per magnetic atom of each other, so in this method the crystal would order only below about 10 K, if at all, unless other pairs of spins couple more strongly.", "The magnetic order is undecided, since the lowest states are too close to rank with confidence. One of them has a net moment of 3.0 μB per formula unit, and the values are for another. Spins are opposed in all of the Np–Np pairs at 6.87 Å and in half at 8.28 Å. The spins form (111) layers 2.3 Å apart, two up and two down. With its spins parallel, the net moment is 3.00 μB per formula unit, which counts the spin outside the spheres too.", "This is the lowest state found from eight collinear starts. The list's distances and energies, per Np, are from rougher runs with fewer k-points, on the structure relaxed from parallel spins. With the full k-points, and relaxed only where that promised a gain, this state lies 0.4 meV per Np below parallel spins. Relaxing this order promised next to no gain, so its structure is the one to which the parallel start relaxed. The gap depends on the order: in r²SCAN+rVV10 and on the same k-points, another state, with a net moment of 3.0 μB per formula unit, has a gap that is 0.17 eV narrower. The list leaves out further states, from 0.0 up."]}}